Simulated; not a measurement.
{"formula": "NbVW4Mo2", "space_group": "P-4m2", "property": "relaxed structure and formation energy", "method": {"name": "r²SCAN", "program": "dft", "known_error": "On alloys and other crystals with few anions or none in our tests, it missed measured formation enthalpies by 0.05 eV per atom and volumes by 1.5% on average. Its competing phases and elements may have used any of our builds. Put on one zero, their energies agreed within 0.13 meV per atom in nine of ten, but about one magnetic run in fifty ended in another state."}, "notes": ["A learned potential took the relaxation's first steps, and DFT finished it. No distortion of lower symmetry was looked for, except any that an order of spins or orbitals brings, so the crystal may be unstable against one.", "The values with spin–orbit coupling rest on a further run, with no atom moved. All the others leave it out.", "The hull is built from a list of measured and predicted phases of these elements, in the same method. Most of those were relaxed by a learned potential and then loosely by DFT, which in a few left the potential's cell as it was.", "In our tests the cohesive energies of 22 transition metals missed by 0.4 eV per atom on average, and a compound carries its elements' errors in proportion.", "The states at the Fermi level are averaged over about 0.1 eV.", "A label such as W1 counts that element's sites, in the structure's order.", "The formation energy is relative to bcc Nb, bcc V, bcc W and bcc Mo.", "Our list of phases has no other structure of this formula, so none was compared."], "values": {"formation_energy_eV_per_atom": -0.08, "energy_above_hull_meV_per_atom": 19, "cohesive_energy_eV_per_atom": 6.86, "band_gap_eV": 0.0, "states_at_fermi_level_per_eV_per_atom": 0.42, "unenhanced_sommerfeld_coefficient_mJ_per_K2_per_mol_of_atoms": 0.98, "density_g_per_cm3": 14.14, "volume_Å3_per_atom": 15.72, "magnetic_order": "none", "formation_energy_with_spin_orbit_eV_per_atom": -0.07, "band_gap_with_spin_orbit_eV": 0.0, "states_at_fermi_level_with_spin_orbit_per_eV_per_atom": 0.42, "dimensions_of_bonding": 3, "is_polar": false, "nearest_neighbours_Å": {"V–Mo": 2.72, "V–W": 2.72, "W–Mo": 2.72, "W–W": 2.72, "Nb–Mo": 2.75}, "neighbours": {"Nb": "4 Mo at 2.75 Å and 10 W (4 at 2.75, 4 at 3.15 and 2 at 3.16 Å)", "V": "10 W (4 at 2.72, 4 at 3.15 and 2 at 3.16 Å) and 4 Mo at 2.72 Å", "W1": "4 Mo at 2.75 Å, 4 W at 2.75 Å, 4 Nb at 3.15 Å and 2 V at 3.16 Å", "W2": "4 W at 2.72 Å, 4 Mo at 2.72 Å, 4 V at 3.15 Å and 2 Nb at 3.16 Å", "W3": "2 V at 2.72 Å, 4 W (2 at 2.72 and 2 at 2.75 Å), 2 Nb at 2.75 Å and 6 Mo (1 at 3.10, 4 at 3.15 and 1 at 3.22 Å)", "Mo": "2 V at 2.72 Å, 10 W (4 at 2.72 to 2.75 and 6 at 3.10 to 3.22 Å) and 2 Nb at 2.75 Å"}, "lowest_mixture_of_other_formulas": [{"formula": "VW3", "space_group": "Fm-3m", "share_of_atoms": 0.5, "formation_energy_eV_per_atom": -0.092, "structure_is_from": "the Materials Project"}, {"formula": "NbWMo2", "space_group": "Fm-3m", "share_of_atoms": 0.5, "formation_energy_eV_per_atom": -0.107, "structure_is_from": "OQMD"}], "energy_above_that_mixture_meV_per_atom": 19}, "structure": {"cell": {"a": 4.461, "c": 6.322}, "sites": [["Nb", "1a", 0, 0, 0], ["V", "1c", 0.5, 0.5, 0.5], ["W", "1b", 0.5, 0.5, 0], ["W", "1d", 0, 0, 0.5], ["W", "2g", 0, 0.5, 0.2547], ["Mo", "2g", 0, 0.5, 0.7458]], "relaxed_in": "r²SCAN", "before_relaxation": {"source": "a calculated one from the Open Quantum Materials Database", "space_group": "P-4m2", "cell": {"a": 4.485, "c": 6.336}, "sites": [["Nb", "1a", 0, 0, 0], ["V", "1c", 0.5, 0.5, 0.5], ["W", "1b", 0.5, 0.5, 0], ["W", "1d", 0, 0, 0.5], ["W", "2g", 0, 0.5, 0.2551], ["Mo", "2g", 0, 0.5, 0.7455]]}}, "notes_on_the_results": {"notes": ["No lower state came from starting with parallel or opposed spins."]}, "run_times": {"relaxation_and_ground_state": ["The learned potential PET-OMat, first guess at the structure, which DFT may not use (8 atoms): 8 s on 4 vCPUs (AMD EPYC).", "r²SCAN single point, 9 runs: from 11 s (8 atoms, 256 k-points, light settings) to 54 s (16 atoms, 128 k-points, spin-polarised, light settings) on 4 vCPUs (AMD EPYC), summing to 4.1 min.", "r²SCAN single point (16 atoms, 128 k-points, spin-polarised, light settings): 17 s on 16 vCPUs (AMD EPYC).", "r²SCAN relaxation (8 atoms, 294 k-points, 5 steps): 27 s on 4 vCPUs (AMD EPYC).", "r²SCAN relaxation (8 atoms, 720 k-points, 4 steps): 12 s on 16 vCPUs (AMD EPYC).", "r²SCAN single point with band energies (8 atoms, 392 k-points, bands at 186 k-points): 32 s on 4 vCPUs (AMD EPYC).", "r²SCAN single point with density of states (8 atoms, 245 k-points, 1,960-point k-mesh for the density of states): 18 s on 4 vCPUs (AMD EPYC).", "r²SCAN+SOC single point with density of states (8 atoms, 245 k-points, 1,960-point k-mesh for the density of states): 27 s on 16 vCPUs (AMD EPYC).", "Together these used 37 vCPU-minutes."]}}